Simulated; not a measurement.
{"formula": "C10H6N2O4", "space_group": "P-1", "property": "relaxed structure and formation energy", "method": {"name": "r²SCAN+rVV10", "program": "dft", "known_error": "On molecular and organic crystals with hydrogen in our tests, none with a Hubbard U, it put 14 formation energies 0.1 eV per atom below their measured enthalpies, and made volumes 5% too small, on average. Its competing phases and elements may have used any of our builds. Put on one zero, their energies agreed within 0.13 meV per atom in nine of ten, but about one magnetic run in fifty ended in another state."}, "notes": ["The hull is built from a list of measured and predicted phases of these elements, in the same method. Most of those were relaxed by a learned potential and then loosely by DFT, which in a few left the potential's cell as it was.", "The formation energy leaves out zero-point energy, which matters with so much hydrogen.", "The cohesive energy is relative to free atoms, and not to free molecules.", "An organic compound can lie far above the hull and still keep, since its bonds change only over high barriers.", "The groups are judged by their atoms' distances, and leave out bonds to metals.", "A label such as C1 counts that element's sites, in the structure's order.", "The formation energy is relative to graphite, H₂ molecules, O₂ molecules and N₂ molecules.", "Our list of phases has no other structure of this formula, so none was compared.", "In a crystal of molecules, the gap in r²SCAN+rVV10 was typically 35 to 45% narrower than by G₀W₀ in our tests."], "caution": "Some of these results are doubtful; see the notes after them.", "structure": {"cell": {"a": 7.494, "b": 7.036, "c": 9.085, "alpha": 111.64, "beta": 104.01, "gamma": 91.12}, "sites": [["C", "2i", 0.0243, 0.192, 0.2433], ["C", "2i", 0.0602, 0.3358, 0.177], ["C", "2i", 0.0997, 0.2274, 0.4065], ["C", "2i", 0.1722, 0.5161, 0.2766], ["C", "2i", 0.2165, 0.4107, 0.5133], ["C", "2i", 0.2526, 0.5579, 0.4452], ["C", "2i", 0.3006, 0.468, 0.6851], ["C", "2i", 0.3696, 0.7424, 0.5438], ["C", "2i", 0.417, 0.6471, 0.7798], ["C", "2i", 0.4511, 0.7816, 0.7063], ["H", "2i", 0.0009, 0.6967, 0.952], ["H", "2i", 0.0692, 0.1127, 0.4519], ["H", "2i", 0.0653, 0.95, 0.8345], ["H", "2i", 0.2041, 0.6288, 0.2285], ["H", "2i", 0.3965, 0.8512, 0.4907], ["H", "2i", 0.4818, 0.6819, 0.908], ["O", "2i", 0.2071, 0.159, 0.6979], ["O", "2i", 0.293, 0.4278, 0.9242], ["O", "2i", 0.3349, 0.0112, 0.0551], ["O", "2i", 0.4021, 0.9061, 0.2556], ["N", "2i", 0.2648, 0.3424, 0.7747], ["N", "2i", 0.4203, 0.0322, 0.1943]], "relaxed_in": "r²SCAN+rVV10", "before_relaxation": {"source": "a measured one from the Crystallography Open Database", "space_group": "P-1", "cell": {"a": 7.555, "b": 7.763, "c": 9.073, "alpha": 110.74, "beta": 99.57, "gamma": 100.31}, "sites": [["C", "2i", 0.0144, 0.2023, 0.2674], ["C", "2i", 0.0585, 0.3319, 0.1968], ["C", "2i", 0.0917, 0.2432, 0.4269], ["C", "2i", 0.1809, 0.5048, 0.287], ["C", "2i", 0.2212, 0.421, 0.525], ["C", "2i", 0.264, 0.5543, 0.4537], ["C", "2i", 0.3106, 0.4819, 0.6931], ["C", "2i", 0.3912, 0.7343, 0.5475], ["C", "2i", 0.4304, 0.6555, 0.7828], ["C", "2i", 0.4699, 0.7791, 0.7062], ["H", "2i", 0.006, 0.697, 0.911], ["H", "2i", 0.062, 0.152, 0.462], ["H", "2i", 0.067, 0.901, 0.8], ["H", "2i", 0.207, 0.599, 0.24], ["H", "2i", 0.424, 0.818, 0.494], ["H", "2i", 0.483, 0.678, 0.871], ["O", "2i", 0.2694, 0.1873, 0.7059], ["O", "2i", 0.2778, 0.423, 0.9188], ["O", "2i", 0.3221, 0.0005, 0.0581], ["O", "2i", 0.3582, 0.9299, 0.2657], ["N", "2i", 0.2788, 0.3554, 0.7785], ["N", "2i", 0.3941, 0.0353, 0.1978]]}}, "values": {"formation_energy_eV_per_atom": -0.057, "energy_above_hull_meV_per_atom": 511, "cohesive_energy_eV_per_atom": 5.15, "band_gap_eV": 2.16, "gap_is_direct": false, "least_direct_gap_eV": 2.2, "density_g_per_cm3": 1.69, "volume_Å3_per_atom": 9.75, "magnetic_order": "none", "covalent_groups_of_non_metals_per_formula_unit": {"C10H6N2O4": 1}, "dimensions_of_bonding": 0, "is_polar": false, "nearest_neighbours_Å": {"C–H": 1.08, "O–N": 1.22, "C–C": 1.37}, "neighbours": {"C1, C2, C3, C4, C8 and C9": "1 H at 1.08 Å and 2 C at 1.37 to 1.42 Å (C–C–C 119 to 122°)", "C5 and C6": "3 C at 1.40 to 1.44 Å", "C7 and C10": "2 C at 1.37 to 1.43 Å and 1 N at 1.45 to 1.46 Å", "H1, H2, H3, H4, H5 and H6": "1 C at 1.08 Å", "O1, O2, O3 and O4": "1 N at 1.22 to 1.23 Å", "N1 and N2": "2 O at 1.22 to 1.23 Å (123 to 124° apart) and 1 C at 1.45 to 1.46 Å"}, "lowest_mixture_of_other_formulas": [{"formula": "NH4HCO3", "space_group": "Pccn", "share_of_atoms": 0.455, "formation_energy_eV_per_atom": -0.965, "structure_is_from": "the Materials Project"}, {"formula": "C", "share_of_atoms": 0.364}, {"formula": "C3H3O3N3", "space_group": "C2/c", "share_of_atoms": 0.182, "formation_energy_eV_per_atom": -0.711, "structure_is_from": "the Materials Project"}], "energy_above_that_mixture_meV_per_atom": 511}, "measured": ["The calculation began from the structure of COD 2000243 (Ammon, Acta Crystallographica C, 1991, doi:10.1107/S0108270191003463).", "Measured: volume 10.78 Å³/atom (diffraction)."], "notes_on_the_results": {"notes": ["DFT reaches this structure both by itself and after a learned potential has taken the relaxation's first steps. No distortion of lower symmetry was looked for, except any that an order of spins or orbitals brings, so the crystal may be unstable against one.", "The crystal's relaxation moved far from the starting structure.", "Its volume ends 10% smaller and its cell's b ends 9% shorter than in the measured structure from which it began. The calculation leaves out thermal and zero-point expansion.", "The strongest bonds, judged by their lengths, form separate C₁₀H₆O₄N₂ groups, and the shortest contact between those is H–O at 2.32 Å. Between atoms other than H it is O–O at 2.87 Å.", "No moments survive from a start with parallel spins.", "The band gap is indirect, from Γ to a point near k = (0.12, −0.38, 0.08). The least direct gap lies at a point near k = (0.01, −0.22, 0.07). Here k is in the reciprocal axes of the conventional cell."]}, "run_times": {"relaxation_and_ground_state": ["The learned potential PET-MAD, first guess at the structure, which DFT may not use (44 atoms): 24 s on 4 vCPUs (AMD EPYC).", "r²SCAN+rVV10 single point, 2 runs (44 atoms, 3×3×3 k-mesh, spin-polarised): 11 to 13 s each on 16 vCPUs (AMD EPYC).", "r²SCAN+rVV10 relaxation, 5 runs (44 atoms): from 10 s (18 k-points, 4 steps) to 34 s (3×3×3 k-mesh, 16 steps) on 16 vCPUs (AMD EPYC), summing to 1.8 min.", "r²SCAN+rVV10 single point with band energies, 2 runs (44 atoms, 36 k-points): 18 s (bands at 69 k-points) and 18 s (bands at 52 k-points) on 16 vCPUs (AMD EPYC).", "Together these used 46 vCPU-minutes."]}}